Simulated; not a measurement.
{"formula": "Ca2CuGa6", "space_group": "P-3m1", "property": "orbital make-up of the electronic states", "method": {"name": "r²SCAN, with Löwdin's projections of the states", "program": "our DFT code", "known_error": "In our tests on 61 crystals, our DFT code and VASP agreed within 0.05 eV on a centre and 1 point on a share nine times in ten, but another choice of orbitals often changes a share by 10 to 60% of itself, and typically moves a centre by 0.1 eV, or by 0.3 for an early metal's d and 0.7 for a metal's p."}, "notes": ["Our DFT code projects the states on free atoms' orbitals, made orthogonal by Löwdin's method, and our own script averages over energy, so counts and shares are approximate.", "A shell's centre is the mean energy of the middle 80% of its filled states, over all its element's atoms, and its marks are the means around their 10% and 90% points. Its count includes its share of the bonds, so a formally empty shell has one too.", "Energies are from the Fermi level, and states are counted down to −12 eV, or −17 for Ga 4s and Ga 4p. A shell may have gaps between its marks, so its centre is a mean and needn't be a level. Weight in a distant band can pull a mark far out, and the centre too.", "Densities of states are of both spins, and are converged to about 5%, except beside narrow peaks and in dips. Those at the Fermi level are averaged over about 0.1 eV, so beside a steep edge they take in its tail.", "The rest of the states lies in shells that aren't named, such as most elements' outer s, or in no orbital, as between the atoms. Most metals' empty p shells aren't projected on, so their neighbours' counts and shares take in part of that weight.", "The empty d shell of Ca is projected on for the shares, and not for the counts.", "The d shell of Ca is wide enough to take in part of the neighbours' states, so its weight at the Fermi level can be too high."], "values": {"filled_shells": {"Cu 3d": {"electrons_per_atom": 9.7, "centre_eV": -3.34, "lower_mark_eV": -4.0, "upper_mark_eV": -2.5}, "Ga 4s": {"electrons_per_atom": 1.2, "centre_eV": -6.02, "lower_mark_eV": -9.8, "upper_mark_eV": -1.6}, "Ga 4p": {"electrons_per_atom": 2.3, "centre_eV": -3.21, "lower_mark_eV": -8.0, "upper_mark_eV": -0.5}}, "states_at_the_fermi_level_per_eV_per_atom": 0.4, "mean_states_per_eV_per_atom_in_ranges_from_the_fermi_level": {"−1.5 to 0 eV": 0.41, "−0.3 to 0 eV": 0.43, "0 to 0.3 eV": 0.35, "0 to 1.5 eV": 0.3}, "shares_at_the_fermi_level_percent": {"Ga 4p": 56, "Ca 3d": 22, "Ga 4s": 12, "Cu 3d": 4, "the rest": 4}, "states_at_the_fermi_level_per_eV_per_atom_of_its_element": {"Ca 3d": 0.4, "Cu 3d": 0.16, "Ga 4s": 0.074, "Ga 4p": 0.34}}, "structure": {"cell": {"a": 5.766, "c": 5.869}, "sites": [["Ca", "2d", "1/3", "2/3", 0.1358], ["Cu", "1a", 0, 0, 0], ["Ga", "6i", 0.1711, 0.8289, 0.6731]], "relaxed_in": "r²SCAN", "starting_structure": "a calculated one from the Alexandria database"}, "ground_state": {"method": "r²SCAN", "program": "our DFT code", "energy_above_hull_meV_per_atom": 81, "magnetic_order": "none"}, "notes_on_the_results": {"notes": ["Within 1.5 eV of the Fermi level the density of states, per eV and atom and averaged over about 0.1 eV, is highest (0.46) at −0.60 eV. Within 1.5 eV of the Fermi level it is lowest (0.19) at +1.45 eV."]}, "run_times": {"this_property": ["Our DFT code, r²SCAN single point with density of states, 2 runs (9 atoms, 294 k-points, 1,859-point k-mesh for the density of states): 15 s each on 16 vCPUs (AMD EPYC).", "Of these, the runs added for the analysis of the shells (methods run: r²SCAN) used 4.0 vCPU-minutes.", "Of these, the runs added for the analysis of the Fermi level (methods run: r²SCAN) used 4.0 vCPU-minutes.", "A calculation may also rest on runs that weren't added for it."]}}